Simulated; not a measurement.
{"formula": "TlAlTe2", "space_group": "I4/mcm", "property": "band gap under pressure", "method": {"name": "r²SCAN+rVV10, from cells of slightly less and more volume with the shape and atoms relaxed, at 0 K", "program": "dft", "known_error": "In our tests of r²SCAN on nine mostly stiff crystals without moments, the gap's dE/d ln V was on average 1.0 eV from the measured one and its dE/dP 7 meV per GPa, though a soft crystal's error per GPa can be many times that."}, "notes": ["The slopes leave out spin–orbit coupling, which can change them.", "The remaining notes are on the crystal's structure and ground state.", "Without spin–orbit coupling, a narrow gap in r²SCAN+rVV10 of a compound of Sb, Te, Hg or Tl can be too wide as well as too narrow.", "With spin–orbit coupling a gap in r²SCAN+rVV10 is usually too narrow, so it needn't be nearer the real one than the gap without."], "structure": {"cell": {"a": 8.528, "c": 6.812}, "sites": [["Tl", "4a", 0, 0, 0.25], ["Al", "4b", 0, 0.5, 0.25], ["Te", "8h", 0.1676, 0.6676, 0]], "relaxed_in": "r²SCAN+rVV10", "starting_structure": "a calculated one, made by putting other elements into a structure from the Materials Project or the Crystallography Open Database and relaxing it with the learned potential PET-OMat"}, "values": {"gap_slope_with_pressure_meV_per_GPa": -75.7, "gap_slope_with_log_volume_eV": 2.14, "least_direct_gap_slope_with_log_volume_eV": 2.14, "hydrostatic_bulk_modulus_GPa": 28.3}, "ground_state": {"method": "r²SCAN+rVV10", "program": "dft", "energy_above_hull_meV_per_atom": 0, "band_gap_eV": 0.88, "band_gap_with_spin_orbit_eV": 0.67, "magnetic_order": "none"}, "notes_on_the_results": {"notes": ["With 2% less and more volume (steps of 0.02 in ln V), and the shape and atoms relaxed, the pressure changes by +0.59 and −0.54 GPa, which is a bulk modulus of 28.3 GPa. Each 1% of volume changes a by 0.40% and c by 0.20%.", "The r²SCAN+rVV10 gap changes by −44 meV when squeezed and by +41 meV when stretched, so dE/d ln V is 2.14 eV and dE/dP is −75.7 meV per GPa.", "The gap stays direct, so the least direct gap has nearly the same slope."]}, "run_times": {"this_property": ["r²SCAN+rVV10 relaxation in a fixed cell, 5 runs (8 atoms, 192 k-points): from 6 s to 14 s (both of those: 1 step) on 16 vCPUs, summing to 45 s.", "r²SCAN+rVV10 single point with band energies, 3 runs (8 atoms, 96 k-points, bands at 25 k-points): 17 s each on 4 vCPUs (Intel Xeon), summing to 51 s.", "Together these used 15 vCPU-minutes."]}}